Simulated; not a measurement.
{"formula": "Ca2RhSn6", "space_group": "Amm2", "property": "optical response and colour of a metal", "method": {"name": "r²SCAN", "program": "dft", "known_error": "In our tests on 21 metals, its reflectance near 633 nm missed the measured one by 4 percentage points in the median, but by 19 to 28 in copper, TiN and AuAl₂, and in an earlier test by 38 in VN."}, "notes": ["The spectrum is that of independent particles, without local fields or spin–orbit coupling. The free electrons' damping isn't calculated, but taken as 0.1 eV. The transitions between bands are smeared by 0.1 eV, and their lifetimes, which would smooth peaks and dips, are left out.", "A reflectance is a flat surface's at normal incidence, and the colour is that of its mirror reflection in daylight. They and ε are means over polarisations. The film is free-standing and has that mean ε, and the sunlight is AM1.5G. The sphere is far smaller than the wavelength, and a value for a range is a mean over photon energy.", "The lowest plasmon is taken as the first energy at which ε₁ rises through zero with an ε₂ under 2, or under 5 if that zero is sharp. The strongest peak of energy loss can lie far higher. Over 8 eV ε₁ often grazes zero, so the plasmon can be many eV wide, and another zero could have counted. Its energy hasn't been tested against measurement.", "The remaining notes are on the crystal's structure and ground state.", "r²SCAN puts grey tin, the reference for Sn, about 0.1 eV per atom too far below white tin, the metal (against the real difference in Mehl et al., arXiv:2010.07168). So a metal's formation energy can be about 0.1 eV too high for each Sn atom, as our fit to measured intermetallics also finds, with a wide scatter. That changes its energy above the hull only where elemental Sn is a competing phase."], "structure": {"cell": {"a": 4.488, "b": 4.403, "c": 24.456}, "sites": [["Ca", "2a", 0, 0, 0], ["Ca", "2a", 0, 0, 0.3355], ["Rh", "2b", 0.5, 0, 0.5543], ["Sn", "2a", 0, 0, 0.6112], ["Sn", "2a", 0, 0, 0.7293], ["Sn", "2b", 0.5, 0, 0.1127], ["Sn", "2b", 0.5, 0, 0.2313], ["Sn", "2b", 0.5, 0, 0.449], ["Sn", "2b", 0.5, 0, 0.8752]], "relaxed_in": "r²SCAN", "starting_structure": "a calculated one from the Alexandria database"}, "values": {"unscreened_plasma_energy_of_free_electrons_eV": 4.43, "least_unscreened_plasma_energy_over_polarisations_eV": 2.67, "polarisation_of_plasmon_and_onset": "along a", "lowest_plasmon_eV": 13.06, "interband_onset_eV": null, "reflectance_percent": {"450 nm": 50, "550 nm": 55, "633 nm": 57, "650 nm": 58}, "permittivity_at_633_nm": {"ε1": -2.9, "ε2": 15}, "interband_ε2": {"0.5 eV": 58, "0.75 eV": 45, "1 eV": 40, "1.25 eV": 24, "1.5 eV": 19, "2 eV": 15, "3 eV": 12, "5 eV": 6.3}, "plasmonic_quality_−ε1/ε2_at_633_nm": 0.19, "colour_CIELAB": {"L*": 79, "a*": 1, "b*": 5, "C*": 5}, "sunlight_absorbed_by_an_opaque_piece_percent": 37, "daylight_through_a_10_nm_film_percent": 29, "width_of_hyperbolic_range_eV": 0.0, "absorption_of_a_small_sphere_in_water_um2_per_um3": {"400 to 700 nm": 21, "700 to 1350 nm": 5.0}, "mean_interband_ε2_from_800_to_2500_nm": 36}, "ground_state": {"method": "r²SCAN", "program": "dft", "energy_above_hull_meV_per_atom": 84, "magnetic_order": "none"}, "notes_on_the_results": {"notes": ["The free electrons' plasma energy is 4.43 eV (5.1 along a, 5.0 along b and 2.7 along c). The plasmon is given for light polarised along a, where the crystal conducts best. That polarisation's ε₁ first rises through zero at 3.47 eV, but with an ε₂ of 8.0 that is too damped to count as a plasmon. The lowest zero that is sharp, or has little loss, is the plasmon at 13.06 eV.", "For light polarised along a, the ε₂ of the transitions between bands is already over 1 at 0.3 eV, the lowest energy that is looked at, so no onset is given. A clear window, in which it stays under 1 just above the plasmon, is looked for only where the plasmon lies under 5 eV.", "At 633 nm, by axis, ε is −8.1 + 9.6i along a, −4.9 + 14i along b and 4.2 + 22i along c. Depending on the polarisation, it reflects 64% along a, 56% along b and 52% along c, a contrast of 12 points.", "The absorption of a small sphere of it in water has no strong, clear peak between 0.5 and 5 eV, but rises to 80 μm² per μm³ by 5 eV. The sphere's plasmon needs ε₁ near −3.5 and a small ε₂.", "From 1.41 eV to 2.14 eV, ε₁ is negative for one polarisation and positive for another, and that is the widest of several such stretches. But to count as hyperbolic it has to be larger in size than ε₂ in both, and no such range is 0.05 eV wide. Within that stretch it comes nearest at 1.88 eV, where ε is −9.4 + 10i along a, −6.6 + 14i along b and 4.4 + 21i along c."]}, "run_times": {"this_property": ["r²SCAN single point with independent-particle optics (9 atoms, 240 k-points, 145 bands, k·p interpolation between the k-points): 4.8 min on 4 vCPUs (Intel Xeon)."]}}